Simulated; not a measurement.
{"formula": "CsTlCaBr6", "space_group": "P312", "property": "relaxed structure and formation energy", "method": {"name": "r²SCAN+rVV10", "program": "dft"}, "notes": ["A learned potential took the relaxation's first steps, and DFT finished it. No distortion of lower symmetry was looked for, except any that an order of spins or orbitals brings, so the crystal may be unstable against one.", "The values with spin–orbit coupling rest on a further run, with no atom moved. All the others leave it out.", "The hull is built from a list of measured and predicted phases of these elements, in the same method. Most of those were relaxed by a learned potential and then loosely by DFT, which in a few left the potential's cell as it was.", "Without spin–orbit coupling, which lowers free atoms of Tl, Pb, Bi and Po, the cohesive energy is too high.", "The formation energy is relative to bcc Cs, hcp Tl, fcc Ca and solid Br₂.", "Our list of phases has no other structure of this formula, so none was compared.", "The gap of a halide in r²SCAN+rVV10 is typically 25 to 35% too narrow, by our tests.", "With spin–orbit coupling a gap in r²SCAN+rVV10 is usually too narrow, so it needn't be nearer the real one than the gap without."], "structure": {"cell": {"a": 7.29, "c": 7.891}, "sites": [["Cs", "1a", 0, 0, 0], ["Tl", "1d", "1/3", "2/3", 0.5], ["Ca", "1f", "2/3", "1/3", 0.5], ["Br", "6l", 0.0119, 0.3774, 0.2929]], "relaxed_in": "r²SCAN+rVV10", "before_relaxation": {"source": "a calculated one from the Alexandria database", "space_group": "P312", "cell": {"a": 7.435, "c": 8.113}, "sites": [["Cs", "1a", 0, 0, 0], ["Tl", "1d", "1/3", "2/3", 0.5], ["Ca", "1f", "2/3", "1/3", 0.5], ["Br", "6l", 0.0104, 0.3811, 0.2955]]}}, "values": {"formation_energy_eV_per_atom": -1.471, "energy_above_hull_meV_per_atom": 49, "cohesive_energy_eV_per_atom": 3.05, "band_gap_eV": 2.15, "gap_is_direct": false, "least_direct_gap_eV": 2.16, "density_g_per_cm3": 3.92, "volume_Å3_per_atom": 40.36, "magnetic_order": "none", "formation_energy_with_spin_orbit_eV_per_atom": -1.461, "band_gap_with_spin_orbit_eV": 2.03, "least_direct_gap_with_spin_orbit_eV": 2.05, "dimensions_of_bonding": 3, "is_polar": false, "nearest_neighbours_Å": {"Tl–Br": 2.77, "Ca–Br": 2.88, "Cs–Br": 3.56}, "neighbours": {"Cs": "6 Br at 3.56 Å [CsBr₆ octahedron, angles 82 to 99°]", "Tl": "6 Br at 2.77 Å [TlBr₆ octahedron, angles 86 to 97°]", "Ca": "6 Br at 2.88 Å [CaBr₆ octahedron, angles 82 to 97°]", "Br": "1 Tl at 2.77 Å, 1 Ca at 2.88 Å and 1 Cs at 3.56 Å"}, "lowest_mixture_of_other_formulas": [{"formula": "Cs3Tl2Br9", "space_group": "R-3c", "share_of_atoms": 0.518, "formation_energy_eV_per_atom": -1.289, "structure_is_by_analogy": true}, {"formula": "CaBr2", "space_group": "R-3m", "share_of_atoms": 0.333, "formation_energy_eV_per_atom": -2.298, "structure_is_from": "Alexandria"}, {"formula": "TlBr3", "space_group": "C2/m", "share_of_atoms": 0.148, "formation_energy_eV_per_atom": -0.577, "structure_is_by_analogy": true}], "energy_above_that_mixture_meV_per_atom": 49}, "notes_on_the_results": {"notes": ["Through its 6 Br, Tl shares edges with 3 Ca. Through its 6 Br, Ca shares edges with 3 Tl. That count leaves out Cs.", "The CaBr₂ in the mixture lies 7 meV per atom below a measured form, which is in space group Pnnm (COD 4031227).", "No moments survive from a start with parallel spins.", "The band gap is indirect, from a point near k = (0, 0, 0.4) to Γ. The least direct gap lies at Γ. Here k is in the reciprocal axes of the conventional cell."], "on_the_method": {"known_error": "On compounds with a large volume per atom in our tests, it missed measured formation enthalpies by 0.06 eV per atom and volumes by 1.7% on average. Its competing phases and elements may have used any of our builds. Put on one zero, their energies agreed within 0.13 meV per atom in nine of ten, but about one magnetic run in fifty ended in another state."}}, "run_times": {"relaxation_and_ground_state": ["The learned potential PET-MAD, first guess at the structure, which DFT may not use (9 atoms): 12 s on 4 vCPUs (AMD EPYC).", "r²SCAN+rVV10 single point, 2 runs (9 atoms): 7 s (3×3×3 k-mesh) and 19 s (24 k-points, spin-polarised) on 4 vCPUs (Intel Xeon).", "r²SCAN+rVV10 relaxation (9 atoms, 24 k-points, 7 steps): 27 s on 4 vCPUs (Intel Xeon).", "r²SCAN+rVV10 relaxation (9 atoms, 5×5×5 k-mesh, 2 steps): 5 s on 16 vCPUs (AMD EPYC).", "r²SCAN+rVV10 single point with band energies, 2 runs (9 atoms, 48 k-points): 10 s (bands at 6 k-points) and 20 s (bands at 34 k-points) on 4 vCPUs (Intel Xeon).", "r²SCAN+rVV10+SOC single point with band energies, 2 runs (9 atoms, 3×3×3 k-mesh): 11 s (with a search for the band edges over many further k-points) and 22 s (bands at 10 k-points) on 16 vCPUs (Intel Xeon).", "Together these used 16 vCPU-minutes."]}}